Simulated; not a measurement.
{"formula": "InGa3Sb4", "space_group": "P-43m", "property": "phonon-limited carrier mobility", "of": {"carriers": "holes"}, "method": {"name": "An attempt at the Boltzmann equation with all phonons and electron–phonon matrix elements in PBEsol at the structure given", "program": "ABINIT 10.8.3"}, "notes": ["The remaining notes are on the crystal's structure and ground state.", "With spin–orbit coupling a gap in r²SCAN+rVV10 is usually too narrow, so it needn't be nearer the real one than the gap without."], "caution": "Some of these results are doubtful; see the notes after them.", "structure": {"cell": {"a": 6.211}, "sites": [["In", "1a", 0, 0, 0], ["Ga", "3c", 0, 0.5, 0.5], ["Sb", "4e", 0.2583, 0.2583, 0.2583]], "relaxed_in": "r²SCAN+rVV10", "starting_structure": "an ordered model of a disordered alloy, made by putting other elements into a structure from the Materials Project or the Crystallography Open Database and relaxing it with the learned potential PET-OMat"}, "values": {"drift_mobility_300K_cm2_per_V_s": null}, "ground_state": {"method": "r²SCAN+rVV10", "program": "our DFT code", "energy_above_hull_meV_per_atom": 14, "magnetic_order": "none"}, "notes_on_the_results": {"notes": ["No value is given, since we calculate the scattering in PBEsol, in which this crystal's valence and conduction bands overlap or lie under 0.1 eV apart, or else meet once spin–orbit coupling is added.", "The remaining notes are on the crystal's structure and ground state.", "In r²SCAN+rVV10, a gap as narrow as this crystal's is often half the real one, or less."], "on_the_method": {"known_error": "It leaves out defects, dopants, polarons and two-phonon scattering, and our tests, in which ten mobilities came out 0.7 to 3.2 times those measured, had no run that failed a check, as this one did."}}, "run_times": {"this_property": ["ABINIT, PBEsol search for band valleys with its ground state (8 atoms): 7.2 min on 32 vCPUs (Intel Xeon)."]}}